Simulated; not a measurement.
{"formula": "BeIn2Se4", "space_group": "I-42m", "property": "effective masses", "method": {"name": "r²SCAN+rVV10 without spin–orbit coupling or phonons, as the bare bands' conductivity masses, averaged over each edge's carriers at 300 K", "program": "The DFT code and BoltzTraP2 26.3.1", "known_error": "In our tests against HSE06 with spin–orbit coupling, r²SCAN's mean masses were 8% off for the electrons of 12 semiconductors and 13% off for the holes of nine, which were mostly too light."}, "notes": ["A carrier's mass is the harmonic mean over directions.", "The distance to the next band is the least at one k-point, among the states within 0.1 eV of the edge.", "Spin–orbit coupling on its heavy atoms can change the masses markedly.", "Spin–orbit coupling splits a degenerate valence top, and can make the holes' density-of-states mass lighter.", "The remaining notes are on the crystal's structure and ground state.", "The gap in r²SCAN+rVV10 is typically 20 to 30% too narrow, by our tests."], "structure": {"cell": {"a": 5.781, "c": 10.726}, "sites": [["Be", "2a", 0, 0, 0], ["In", "4d", 0, 0.5, 0.25], ["Se", "8i", 0.2413, 0.2413, 0.1011]], "relaxed_in": "r²SCAN+rVV10", "starting_structure": "a calculated one, made by putting other elements into a structure from the Materials Project or the Crystallography Open Database and relaxing it with the learned potential PET-OMat"}, "values": {"electron_mass_mₑ": 0.17, "electron_masses_by_direction_mₑ": {"in the ab plane": 0.15, "along c": 0.28}, "electron_density_of_states_mass_mₑ": 0.17, "effective_density_of_conduction_states_at_300_K_per_cm3": 1.8e+18, "conduction_bottom_at": "Γ", "distance_to_the_next_conduction_band_eV": 1.85, "hole_mass_mₑ": 0.84, "hole_masses_by_direction_mₑ": {"in the ab plane": 0.9, "along c": 0.74}, "hole_density_of_states_mass_mₑ": 1.4, "effective_density_of_valence_states_at_300_K_per_cm3": 4.1e+19, "valence_top_at": "Γ", "distance_to_the_next_valence_band_eV": 0.0}, "ground_state": {"method": "r²SCAN+rVV10", "program": "dft", "energy_above_hull_meV_per_atom": 0, "magnetic_order": "none"}, "notes_on_the_results": {"notes": ["Two bands meet at the valence top, to within 5 meV."]}, "run_times": {"this_property": ["r²SCAN+rVV10 single point with band energies, 2 runs (7 atoms, 75 k-points): 9 s (bands at 38 k-points) and 16 s (bands at 69 k-points) on 4 vCPUs.", "r²SCAN+rVV10 single point with band energies, 4 runs (7 atoms, 75 k-points): from 10 s to 25 s (both of those: bands at 320 k-points) on 16 vCPUs (Intel Xeon), summing to 70 s.", "BoltzTraP2, band interpolation and Boltzmann transport (7 atoms, 4 bands, 510 irreducible k-points): 14 s on 4 vCPUs (AMD EPYC).", "Together these used 21 vCPU-minutes."]}}